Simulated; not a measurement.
{"formula": "Ga3O3(PO4)", "space_group": "R3m", "property": "point defect", "of": {"defect": "Ga vacancy"}, "method": {"name": "r²SCAN supercell at one k-point, searched from several starting structures in PBEsol, corrected for its size, and set against HSE06's band edges", "program": "VASP 6.6.1, with our DFT code for the band edges and the permittivity, and pydefect 0.10.1 for the correction", "known_error": "This sort of defect wasn't checked systematically, but donors' levels deeper than 0.1 eV were 0.4 eV from measured ones on average, and anion vacancies' 0.6 eV; formation energies were 0.5 eV off for Schottky and Frenkel pairs, nearly all in halides, and a like calculation of neutral oxygen vacancies was 0.8 eV off."}, "notes": ["Charges from +3 to −3 were calculated, in a supercell of 88 atoms whose images lie 10.2 Å apart. There, at one mean-value k-point, away from Γ, VASP relaxed 53 defect structures with PBEsol, and then, with r²SCAN, the best at each charge that the defect held. A relaxation stops, often at its first step in the second functional, once it is predicted to gain under 4 meV more in the first or 8 meV in the second, and that gain is counted. One that runs out of steps may have up to 50 meV left. The size correction (after Kumagai and Oba) uses a static permittivity of 7.6 to 9.4 by axis.", "Each charge's spin was chosen at a k-point that splits degenerate levels, and in PBEsol unless another came close there, so a higher one may be the true one. Only the nearest neighbours are listed, so longer bonds may be left out.", "The remaining notes are on the crystal's structure and ground state.", "The gap in r²SCAN is typically 20 to 30% too narrow, by our tests."], "caution": "Some of these results are doubtful; see the notes after them.", "values": {"stable_charges": null, "transition_levels": null, "formation_energy_with_fermi_level_at_valence_band_top_eV": null, "formation_energy_with_fermi_level_in_mid_gap_eV": null}, "structure": {"cell": {"a": 7.904, "c": 6.739}, "sites": [["Ga", "9b", 0.1299, 0.8701, 0], ["P", "3a", 0, 0, 0.5894], ["O", "3a", 0, 0, 0.8238], ["O", "9b", 0.207, 0.793, 0.772], ["O", "9b", 0.2265, 0.7735, 0.1965]], "relaxed_in": "r²SCAN", "starting_structure": "a measured one from the Crystallography Open Database"}, "ground_state": {"method": "r²SCAN", "program": "our DFT code", "energy_above_hull_meV_per_atom": 0, "magnetic_order": "none"}, "notes_on_the_results": {"notes": ["The band edges are HSE06's, by our DFT code, 5.4 eV apart. Aligned by the mean electrostatic potential, HSE06's valence-band top lies 0.85 eV below r²SCAN's, and its conduction-band bottom 0.39 eV above r²SCAN's, whose gap is 4.20 eV with the supercell's settings. Unless it is said below, a deep level stays put while those edges move, so its depth changes by that edge's shift.", "The defect's levels aren't settled, since at a charge of +3 the whole cell rearranged. Started from the same rearrangement, the perfect supercell gains nothing that matters in PBEsol, so the rearrangement is the defect's own, and reaches too far for this cell.", "The study goes on without counting those runs of the defect, so none of the numbers below is settled. As the Fermi level rises through the gap, the defect's charge goes from +3 to +2, then +1, then −2, then −3. (+3/+2) lies 0.84 eV above the valence-band top and 4.59 eV below the conduction-band bottom. (+2/+1) lies 1.80 eV above the valence-band top and 3.63 eV below the conduction-band bottom. (+1/−2) isn't settled: it comes out 2.22 eV above the valence-band top and 3.21 eV below the conduction-band bottom, but would move towards the trapped hole's level by as much as that one is too deep, divided by its change of charge. The crossing (+1/−3) doesn't depend on that, and lies 2.58 eV above the valence-band top. (−2/−3) lies 3.66 eV above the valence-band top and 1.77 eV below the conduction-band bottom: its hole traps itself on a single O (one with 2 Ga neighbours). That comes from the closed shell's own orbital, counted from the band edge, which avoids the self-interaction that spreads such a carrier. This level moves with that edge, so HSE06's shift is no part of its depth.", "At a charge of −3, its 5 nearest O (at first 1.86 to 2.14 Å away) move by up to 0.3 Å outwards. At a charge of +1, with two unpaired electrons and 76% of the atoms' spin on two O, one O atom nearby moves 1.5 Å, into the empty site, and then has 1 O at 1.29 Å. At a charge of +2, with one unpaired electron and 76% of the atoms' spin on two O, one O atom nearby moves 1.5 Å, into the empty site, and then has 1 O at 1.21 Å, while one other O atom moves 0.9 Å towards the site. At a charge of +3, one O atom nearby moves 1.4 Å towards the site, and then has 1 O at 1.20 Å, while one other O atom moves 1.1 Å towards the site. At a charge of −2 the defect has the trapped hole. 87% of its orbital is on one O. The O's 2 bonds to Ga, of 1.77 Å, lengthen by 0.11 Å. The angle between those two bonds opens from 132° to 145°. Farther out, one O at 2.92 Å moves most, by 0.51 Å.", "Formation energy, not settled: 5.35 eV with the Fermi level in mid-gap (1.48 eV at the valence-band top and −1.84 eV at the conduction-band bottom), under the conditions of growth that favour the defect most, with a chemical potential, counted from the element at 0 K, of −3.58 eV for Ga, in equilibrium with O₂ gas at 1000 K and 1 bar and solid GaPO₄ from the Materials Project. Under the conditions that favour it least, it costs 3.18 eV more. Where the energy is below zero, the defect would form until it had moved the Fermi level.", "At a charge of +1 the defect can capture an electron from the conduction-band bottom, which frees 3.05 eV. Its luminescence isn't settled, since its levels aren't, so these numbers are only for information. The atoms then move, by 3.2 amu^½ Å in mass-weighted distance, and give 1.29 eV to phonons, so the emission peaks at 1.76 eV. Of that relaxation, 0.39 eV is the correction for the cell's size, mostly for the ions' polarisation beyond it. The motion and its forces are only those within the cell. By the forces that set off that motion, the phonons' mean energy is 62 meV, and so the Huang–Rhys factor is 21. That makes the band 0.67 eV wide at half its height in the cold, and 0.73 eV at 300 K. The two states' parabolas cross 0.60 eV up, which is the classical barrier to capture without light. Any error in HSE06's gap passes into these energies. This capture is at the level (+1/0), 2.38 eV above the valence-band top and 3.05 eV below the conduction-band bottom. That isn't among the levels above, since the state at a charge of 0 misses being stable by 0.16 eV where it comes nearest. In that state, with one unpaired electron and 73% of the atoms' spin on one O, one O atom nearby moves 1.4 Å, and then has 1 O at 1.34 Å, while one other O atom moves 0.7 Å.", "At a charge of +3 at least one starting structure didn't settle, or rearranged the whole cell, and is left out. At a charge of −1 or above, the vacancy's holes can bond the anions around it in many ways. So further starting structures brought those anions together, or moved one towards the empty site. The most promising new structures, if any, were also relaxed in r²SCAN, and count where it finds them clearly lower. A still lower one isn't ruled out.", "These further numbers aren't settled. Another state at a charge of +3 isn't counted, since the whole cell rearranged. If it is counted, then by r²SCAN's own states, at +3, +2, +1, 0, −1, −2 and −3, without the trapped one, the uncounted state at a charge of +3 misses being stable by 0.02 eV."]}, "run_times": {"this_property": ["Our DFT code, r²SCAN single point (11 atoms, 100 k-points): 9 s on 4 vCPUs (AMD EPYC).", "Our DFT code, HSE06 single point with band energies (11 atoms, 54 k-points, bands at 3 k-points): 27 s on 16 vCPUs (AMD EPYC).", "Our DFT code, r²SCAN single point with band energies (11 atoms, 160 k-points, bands at 4 k-points): 14 s on 4 vCPUs (AMD EPYC).", "Our DFT code, r²SCAN DFPT Γ-point phonons, permittivity and Born charges with their ground state (11 atoms, 100 k-points, further k-points of its own for the field's response): 19 s on 16 vCPUs (AMD EPYC).", "pydefect, finite-size charge corrections, 72 runs: 2 to 8 s each on 4 vCPUs, summing to 3.4 min.", "Its runs, timed or not, include those on the perfect crystal, and any on an element, but not those behind its hull of competing phases."]}}